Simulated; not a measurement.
{"formula": "Sb2Se3", "space_group": "Pnma", "property": "sound speeds, the Debye temperature, and rough estimates of the thermal conductivity", "method": {"name": "Christoffel's equation for sound, starting from the crystal as relaxed in SCAN", "program": "VASP 6.6.1", "in_general": "The elastic constants, from strained cells in the ground state's own method, give the speeds and the Debye temperature. Cahill's model gives the conductivity of a glass, and Slack's formula a rough one for the crystal, with no scattering calculated and the anharmonicity guessed from Poisson's ratio. In our test on 51 measured crystals, with r²SCAN's elastic constants, Slack's was typically off by a factor of 2.6, either way. The ground state's own program gives the stresses. Our own scripts fit the elastic constants to them, and apply the published formulas."}, "values": {"longitudinal_sound_speed_of_a_polycrystal_in_km/s": null, "shear_sound_speed_of_a_polycrystal_in_km/s": null, "Debye_mean_of_the_sound_speeds_in_km/s": null, "highest_sound_speed_in_any_direction_in_km/s": null, "lowest_sound_speed_in_any_direction_in_km/s": null, "acoustic_impedance_of_a_polycrystal_in_MRayl": null, "Debye_temperature_from_the_elastic_constants_in_K": null, "least_lattice_thermal_conductivity_at_300_K_by_Cahill's_model_in_W/(m_K)": null, "lattice_thermal_conductivity_at_300_K_by_Slack's_formula_in_W/(m_K)": null}, "structure": {"cell": {"a": 12.359, "b": 3.996, "c": 11.509}, "sites": [["Sb", "4c", 0.0333, 0.25, 0.1679], ["Sb", "4c", 0.3602, 0.25, 0.9606], ["Se", "4c", 0.0519, 0.25, 0.6337], ["Se", "4c", 0.2086, 0.25, 0.3064], ["Se", "4c", 0.3708, 0.25, 0.5491]], "relaxed_in": "SCAN", "starting_structure": "a measured one from the Crystallography Open Database"}, "notes_on_the_results": {"notes": ["Sound, from the elastic constants by VASP's SCAN: not settled. Two cells with opposite strains lie on average 0.15 meV per atom lower than they would if their stress were linear in the strain, so the stresses give no reliable elastic constants. That happens where the atoms are about to shift off their places, and any strain of that kind tips them."]}, "run_times": {"this_calculation": ["The learned potential PET-OMat, finite-difference Hessian to precondition DFT's relaxation, 7 runs (20 atoms): 10 to 14 s each on 4 vCPUs (Intel Xeon), summing to 85 s.", "VASP, SCAN relaxation in a fixed cell for the elastic constants, 6 runs (20 atoms, 96 k-points): from 26 min (9 steps) to 55 min (10 steps) on 32 vCPUs, summing to 4.5 h.", "VASP, SCAN relaxation in a fixed cell for the elastic constants (20 atoms, 96 k-points, 3 steps): 27 min on 16 vCPUs (Intel Xeon).", "VASP, SCAN single point for the elastic constants (20 atoms, 96 k-points): 14 min on 16 vCPUs (AMD EPYC).", "Together these used 157 vCPU-hours."]}}